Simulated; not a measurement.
{"formula": "LiTlSnTe2", "space_group": "C2/m", "property": "orbital make-up of the electronic states", "method": {"name": "r²SCAN+rVV10, with Löwdin's projections of the states", "program": "our DFT code", "known_error": "In our tests on 61 crystals, our DFT code and VASP agreed within 0.05 eV on a centre and 1 point on a share nine times in ten, but another choice of orbitals often changes a share by 10 to 60% of itself, and typically moves a centre by 0.1 eV, or by 0.3 for an early metal's d and 0.7 for a metal's p."}, "notes": ["Our DFT code projects the states on free atoms' orbitals, made orthogonal by Löwdin's method, and our own script averages over energy, so counts and shares are approximate.", "A shell's centre is the mean energy of the middle 80% of its filled states, over all its element's atoms, and its marks are the means around their 10% and 90% points. Its count includes its share of the bonds, so a formally empty shell has one too.", "Energies are from the valence-band top, and states are counted down to −17 eV. A shell may have gaps between its marks, so its centre is a mean and needn't be a level. Weight in a distant band can pull a mark far out, and the centre too.", "The shares of the highest filled and the lowest empty state are means over any states that are degenerate with them. Those within 0.3 eV can differ, since a flatter band nearby can outweigh that state.", "The rest of the states lies in shells that aren't named, such as most elements' outer s, or in no orbital, as between the atoms. Most metals' empty p shells aren't projected on, so their neighbours' counts and shares take in part of that weight.", "These states are calculated without spin–orbit coupling, which would split Sn 5p, Te 5p and Tl 6p.", "The remaining notes are on the crystal's structure and ground state.", "Without spin–orbit coupling, a narrow gap in r²SCAN+rVV10 of a compound of Sb, Te, Hg or Tl can be too wide as well as too narrow.", "With spin–orbit coupling a gap in r²SCAN+rVV10 is usually too narrow, so it needn't be nearer the real one than the gap without."], "values": {"filled_shells": {"Tl 6s": {"electrons_per_atom": 1.9, "centre_eV": -5.03, "lower_mark_eV": -6.7, "upper_mark_eV": -1.3}, "Tl 6p": {"electrons_per_atom": 1.2, "centre_eV": null, "lower_mark_eV": null, "upper_mark_eV": -1.0}, "Sn 5s": {"electrons_per_atom": 1.7, "centre_eV": -6.26, "lower_mark_eV": -9.6, "upper_mark_eV": -1.3}, "Sn 5p": {"electrons_per_atom": 2.0, "centre_eV": null, "lower_mark_eV": null, "upper_mark_eV": -1.1}, "Te 5s": {"electrons_per_atom": 1.7, "centre_eV": -10.86, "lower_mark_eV": -11.7, "upper_mark_eV": -7.8}, "Te 5p": {"electrons_per_atom": 4.6, "centre_eV": -2.11, "lower_mark_eV": -4.8, "upper_mark_eV": -0.8}}, "shares_within_0.3_eV_of_the_valence_band_top_percent": {"Te 5p": 63, "Tl 6s": 11, "Sn 5s": 11, "Sn 5p": 8, "Tl 6p": 4, "Te 5s": 1, "the rest": 2}, "shares_within_0.3_eV_of_the_conduction_band_bottom_percent": {"Sn 5p": 32, "Tl 6p": 30, "Te 5p": 17, "Sn 5s": 8, "Te 5s": 8, "Tl 6s": 1, "the rest": 4}, "shares_of_the_highest_filled_state_percent": {"Te 5p": 59, "Tl 6s": 15, "Sn 5s": 13, "Sn 5p": 7, "Tl 6p": 1, "the rest": 3}, "shares_of_the_lowest_empty_state_percent": {"Sn 5p": 36, "Tl 6p": 26, "Sn 5s": 12, "Te 5p": 11, "Te 5s": 10, "the rest": 5}}, "structure": {"cell": {"a": 17.018, "b": 4.451, "c": 10.377, "beta": 126.42}, "sites": [["Li", "4i", 0.0652, 0, 0.1846], ["Tl", "4i", 0.1964, 0, 0.6599], ["Sn", "4i", 0.4095, 0, 0.2164], ["Te", "4i", 0.1413, 0, 0.0082], ["Te", "4i", 0.3799, 0, 0.6276]], "relaxed_in": "r²SCAN+rVV10", "starting_structure": "a calculated one from the Alexandria database"}, "ground_state": {"method": "r²SCAN+rVV10", "program": "our DFT code", "energy_above_hull_meV_per_atom": 54, "magnetic_order": "none"}, "notes_on_the_results": {"notes": ["Part of Tl 6p lies far down, among the s bands, which pull its lower mark down to −10.8 eV, and can pull its centre too, which comes out at −3.66 eV, so neither is given as a value.", "Part of Sn 5p lies far down, among the s bands, which pull its lower mark down to −9.3 eV, and can pull its centre too, which comes out at −3.17 eV, so neither is given as a value."]}, "run_times": {"this_property": ["Our DFT code, r²SCAN+rVV10 single point with density of states (10 atoms, 7×7×7 k-mesh, 14×14×14 k-mesh for the density of states): 81 s on 16 vCPUs (Intel Xeon)."]}}